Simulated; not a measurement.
{"film": "amorphous In–Ga–Zn oxide (In:Ga:Zn = 1:4:1)", "defect": "an oxygen vacancy", "series": "Oxygen vacancies in amorphous In–Ga–Zn oxide (In:Ga:Zn = 1:4:1), from site to site", "method": "Plane-wave PAW DFT in our DFT code, at the one k-point (¼, ¼, ¼) and at the film's own fixed lattice. r²SCAN found the structures, with the middle of a smooth cutoff at 330 eV in the searches and then at 540 eV. HSE06, DD-PBE0 and HISS are single points at those structures, at 510 eV. DD-PBE0 has 1/ε∞ = 0.294 of exact exchange, by the film's calculated ε∞, and HISS is a double range-separated hybrid. An even number of electrons was relaxed without spin, and then tested for a lower magnetic state in r²SCAN, but in the hybrids only at saddles with a narrow gap. \"HSE06, relaxed\" is no single point, but has each structure converged again in HSE06. At each charge DFT relaxed starting structures about the site, and for a full shell that stayed there a learned potential proposed more. The lowest form at the site was taken, which needn't be the lowest in the cell. Where hops were searched, it then settled, step by step, into any lower minimum that it reaches with its electrons kept, either over less than 0.2 eV or, if that minimum is no hop away, by a way no higher than its lowest hop. Values are for the settled form unless they say otherwise. A vacancy lies at that O site of the perfect film which is left over when all O are matched to those by the least movement, so it can move while trapped electrons stay on some of the same metals. An ionised one often settles at another site, and its main level then includes that move. Annealing, which wasn't done, would let an ionised one find lower sites and the glass close up further about it, and so raise its levels. A formation energy has the Fermi level at the conduction edge, counts O from ½O₂ and H from ½H₂ at rest, and has Kumagai and Oba's correction for a charge's images. A level (q/q′) is the Fermi level at which those charges tie. Levels are counted from the same method's conduction edge in the perfect cell, with its atoms at rest, so a negative one is in the gap and a positive one in the band. That edge is at Γ, from a 2×2×2 mesh. Electrons that spread over more than a quarter of the atoms are the band's, and give no value. Atoms' shares and charges, lengths and harmonic wavenumbers are r²SCAN's. A free energy adds the ideal gas and three modes for each atom that comes or goes, and no other change in the film's vibrations or edges. To see whether the glass itself had relaxed, each full shell's form was undone, with any missing O put back in the best of up to 25 holes. A form one hop away wasn't, and may include such a gain. It's the end of one of the lowest few hops, and others may end lower. In, Ga and Zn count as bonded to O within 2.65, 2.35 and 2.5 Å, and to H within 2.45, 2.2 and 2.25. A bond to O is broken or made if it passes that by 0.15 Å on both sides. Coordinates are in Å from the O, the vacant site, the H or the middle of two H.", "film's_making": "The film is modelled by 8 cubic, periodic and stoichiometric cells of 174 atoms, with no surface and no hydrogen of their own. A learned potential cooled each from a melt, at 10 K/ps from 1,900 to 700 K, at no pressure. r²SCAN relaxed the cells to zero pressure, though a cube keeps a shear stress of about 1 GPa, and aged them: it put a vacancy (neutral, and +2) or a proton at each O, or a hydride beside each metal atom, relaxed, undid that and relaxed again, and kept any form that was over 0.04 eV lower with no O–O or metal–metal bond. A wider search can still find lower ones. A sputtered or ALD film isn't made so, and its structure may differ.", "known_errors": "At 34 sites r²SCAN's search was repeated with twice the effort and another seed. Of their 60 forms, 49 kept their energy within 0.05 eV. Seven came out lower, by up to 0.4 eV (about 30% of r²SCAN's gap), and four higher, by up to 0.75. Forms in five compositions were relaxed again in cells eight times as large, in r²SCAN at the lower cutoff and with no new search. Some bare vacancies then gave their electrons to the band, and fell by 0.4 to 1.5 eV (30% of r²SCAN's gap or more), so the small cell can hold forms that a film wouldn't. They were all three neutral ones whose filled level lay within 0.3 eV of the conduction edge, three of 13 from there to 0.7, and seven of nine at +1 within 0.6, but none of 13 deeper forms. With electrons kept at the defect, 39 levels moved by 0.05 eV (root mean square; 4% of that gap), and 81 formation energies by 0.06, but 20 others, in which more than five atoms move over 0.5 Å, by 0.18 (15%). At the same structures, 16 r²SCAN levels differed in VASP by 0.04 eV, and 40 formation energies by 0.07 (root mean squares; 3 and 5% of the gap). From each method's conduction edge, 29 levels lay on average 0.57 eV higher in r²SCAN than in the RPA with G₀W₀'s edge, and 0.40 higher in HSE06 (19 and 14% of G₀W₀'s gap). DD-PBE0's and HISS's differed from the RPA's by 2 and 5% of it (root mean squares), though their gaps are 17% wider. Where the ionised vacancy barely stays at its site, how far it settles depends on the search. ", "lab_check": "We found no measured thermodynamic level or formation energy of this defect in an amorphous film, so those and their trends with composition are unchecked. In crystalline ZnO, each method makes the vacancy deep, with no stable +1 charge, as is observed. Its filled level's depth there was 32% (1.0 eV) less than its absorption peak's energy in HSE06, which misses our bar of 0.8 eV, and 9 to 11% less in DD-PBE0 and HISS. With no bar set, 53 neutral vacancies' filled levels in amorphous InGaZnO₄ were compared with the mean optical depths of states in two sorts of transistor, which were put down to vacancies only by comparison with DFT. On average HSE06's were 17 and 31% too shallow, DD-PBE0's 36 and 13% too deep, and HISS's within 15%. HSE06's gap of amorphous InGaZnO₄ is 21% under measured ones, and DD-PBE0's and HISS's are 8 to 9% over.", "cell": {"atoms": "In12 Ga48 Zn12 O102", "side_Å": 12.91, "film's_density_g/cm³": 5.53}, "site": "cell 1, site 108 (InGa2), an O that was chosen at random, apart from its cell's others", "that_O_in_the_perfect_film": {"its_metals_(and_how_many_O_each_has)": "Ga at 1.86 Å (5 O), Ga at 1.86 Å (4 O), In at 2.11 Å (5 O)", "Bader_charge_e": -1.3, "electron's_potential_energy_over_the_mean_at_O_eV": -0.27, "atoms_within_3.5_Å_xyz": "O 0.00 0.00 0.00; Ga 1.29 1.19 -0.63; Ga -0.83 -0.81 -1.46; In 1.10 -1.36 1.18; O 2.67 -0.16 -0.61; O -0.46 2.63 -0.73; O 0.69 -0.99 -2.54; O -1.33 -2.46 -0.81; O -2.02 0.39 -2.09; Ga -2.13 1.84 -0.92; O 2.02 2.16 0.81; O -0.49 -2.26 2.08; Ga 2.28 -1.59 -1.70; O -2.96 1.36 0.75; O 1.53 1.92 -2.30; O 1.57 -2.93 -0.56; O 1.93 -0.18 2.78; Ga -1.89 -2.78 0.95"}, "cell's_gap_eV": {"r²SCAN": 2.08, "HSE06": 3.2, "DD-PBE0": 4.34, "HISS": 4.18, "HSE06, relaxed": 3.25}, "calculated_static_permittivity_in_the_correction": 11.9, "charges": [{"charge": "+2", "starting_structures": "29, of which 3 went to another place or bonding", "has_settled_at_another_O_site": {"its_metals_(and_how_many_O_each_has)": "Ga at 1.80 Å (4 O), Ga at 1.86 Å (4 O), In at 2.50 Å (6 O)", "Bader_charge_e": -1.3, "electron's_potential_energy_over_the_mean_at_O_eV": 0.09}, "from_the_chosen_site_Å": 2.93, "film's_change": {"furthest_move": "O by 1.76 Å", "move_over_0.5_Å": "5 O, 1 Zn and 2 Ga", "bonds_broken": "3 In–O, 2 Ga–O and 2 Zn–O", "bonds_made": "4 Ga–O and 2 Zn–O"}, "atoms_within_3.5_Å_xyz": "Ga 1.04 -1.37 0.10; O 1.13 0.00 1.33; O 0.25 -1.32 -1.52; Ga 0.01 1.51 1.53; O 0.58 1.87 -1.50; O -1.42 2.05 0.50; O -2.25 -0.93 1.14; In -0.27 0.38 -2.78; Zn -2.89 0.74 0.22; O 2.79 -1.36 -0.48; O 0.69 -2.84 1.18; O 1.60 2.45 1.45; Ga 2.92 0.86 1.41; O -0.95 1.12 3.11", "formation_energy_eV": {"r²SCAN": 3.95, "HSE06": 4.08, "DD-PBE0": 5.08, "HISS": 5.07, "HSE06, relaxed": 4.15}, "of_which_the_images'_correction_in_r²SCAN_eV": 0.42, "formation_energy_at_the_chosen_site,_before_it_settles_eV": {"r²SCAN": 4.45, "HSE06": 4.63, "DD-PBE0": 5.64, "HISS": 5.64, "HSE06, relaxed": 4.71}}, {"charge": "+1", "starting_structures": "2, of which 1 gave electrons to the conduction band", "trapped_electrons": {"of_the_highest_filled_level": "Ga with 3 O has 26% (and gains 0.46 e), Ga with 4 O has 11% (and gains 0.19 e)", "closest_of_those_metals": "Ga–Ga at 2.94 Å, against 3.03 in the perfect film"}, "film's_change": {"furthest_move": "O by 0.61 Å", "move_over_0.5_Å": "1 O", "bonds_broken": "1 In–O"}, "trapped_electrons'_Kohn–Sham_level_eV": {"r²SCAN": -1.04, "HSE06": -1.65, "DD-PBE0": -2.68, "HISS": -2.3, "HSE06, relaxed": -1.57}, "formation_energy_eV": {"r²SCAN": 4.88, "HSE06": 4.95, "DD-PBE0": 5.51, "HISS": 5.74, "HSE06, relaxed": 4.98}, "of_which_the_images'_correction_in_r²SCAN_eV": 0.12}, {"charge": "0", "starting_structures": "34, of which 4 gave electrons to the conduction band", "trapped_electrons": {"of_the_highest_filled_level": "Ga with 3 O has 16% (and gains 0.59 e), Ga with 4 O has 12% (and gains 0.44 e), In with 5 O has 8% (and gains 0.27 e)", "closest_of_those_metals": "Ga–Ga at 2.63 Å, against 3.03 in the perfect film"}, "film's_change": {"furthest_move": "Ga by 0.31 Å"}, "atoms_within_3.5_Å_xyz": "Ga -0.63 -0.71 -1.25; Ga 1.18 1.10 -0.61; In 1.11 -1.28 1.08; O -0.46 2.51 -0.63; O 2.67 -0.19 -0.61; O -1.95 0.32 -1.96; O -1.27 -2.41 -0.79; O 0.74 -1.01 -2.55; Ga -2.17 1.81 -0.89; O 1.98 2.12 0.79; O -0.47 -2.17 2.03; Ga 2.32 -1.62 -1.73; O 1.53 1.93 -2.23; O 1.91 -0.17 2.76; O -2.99 1.35 0.79; O 1.60 -2.97 -0.59; Ga -1.87 -2.76 0.94", "trapped_electrons'_Kohn–Sham_level_eV": {"r²SCAN": -1.48, "HSE06": -2.21, "DD-PBE0": -3.24, "HISS": -2.9, "HSE06, relaxed": -2.28}, "formation_energy_eV": {"r²SCAN": 4.15, "HSE06": 3.97, "DD-PBE0": 4.07, "HISS": 4.42, "HSE06, relaxed": 3.94}, "a_lower_form_one_hop_away": {"hop": "the vacancy moves", "barrier_in_r²SCAN_eV": 2.28, "formation_energy_eV": {"r²SCAN": 3.54, "HSE06": 3.37, "DD-PBE0": 3.45, "HISS": 3.77, "HSE06, relaxed": 3.36}}}], "level_(+2/0)_from_the_conduction_edge_eV": {"r²SCAN": 0.1, "HSE06": -0.06, "DD-PBE0": -0.5, "HISS": -0.32, "HSE06, relaxed": -0.1}, "that_level_with_the_lower_forms_one_hop_away_eV": {"r²SCAN": -0.21, "HSE06": -0.36, "DD-PBE0": -0.81, "HISS": -0.65, "HSE06, relaxed": -0.39}, "stable_charge_at_the_conduction_edge,_before_any_hop": {"r²SCAN": "+2", "HSE06": "0", "DD-PBE0": "0", "HISS": "0", "HSE06, relaxed": "0"}, "those_methods_agree_on_it": false, "levels_with_every_charge_at_the_chosen_site_eV": {"(+2/0)": {"r²SCAN": -0.15, "HSE06": -0.33, "DD-PBE0": -0.79, "HISS": -0.61, "HSE06, relaxed": -0.38}, "(+2/+1)": {"r²SCAN": 0.44, "HSE06": 0.32, "DD-PBE0": -0.13, "HISS": 0.1, "HSE06, relaxed": 0.28}, "(+1/0)": {"r²SCAN": -0.73, "HSE06": -0.98, "DD-PBE0": -1.45, "HISS": -1.32, "HSE06, relaxed": -1.04}}, "correlation_energy_U_there,_the_second_electron's_level_less_the_first's_eV": {"r²SCAN": -1.17, "HSE06": -1.3, "DD-PBE0": -1.32, "HISS": -1.42, "HSE06, relaxed": -1.32}, "notes": ["In r²SCAN, the other charge is the stable one after that hop."], "note_on_the_runs": "A run of rough relaxations has up to four, with the time of all and the steps of the longest.", "run_times": ["rough r²SCAN relaxations of a search, in our DFT code, 35 runs (173 to 174 atoms): 130 to 2,984 s each on 4 vCPUs (AMD EPYC, Intel Xeon).", "relaxations with a learned potential, and not DFT, 2 runs (173 atoms): 6 to 9 s each on one shared H100.", "r²SCAN relaxation and single point, in our DFT code, 4 runs (173 atoms): 181 to 449 s each on 8 vCPUs (AMD EPYC, Intel Xeon).", "single points in HSE06, DD-PBE0, HISS, with the search for lower states, in our DFT code, 4 runs (173 atoms): 41 to 140 s each on one H100.", "HSE06 relaxation and single point, in our DFT code, 4 runs (173 atoms): 25 to 67 s each on one H100.", "the molecule O₂ in each method, in our DFT code (2 atoms): 68 s on one H200.", "r²SCAN force constants by finite differences, in our DFT code (174 atoms): 254 s on 8 vCPUs (AMD EPYC).", "rough r²SCAN relaxations of a search, in our DFT code (174 atoms): 8 s on one H200.", "r²SCAN relaxation and single point, in our DFT code (174 atoms): 13 s on one H100.", "single points in HSE06, DD-PBE0, HISS, with the search for lower states, in our DFT code (174 atoms): 50 s on one H200.", "HSE06 relaxation and single point, in our DFT code (174 atoms): 20 s on one H200.", "single points in r²SCAN, HSE06, DD-PBE0, HISS, with the search for lower states, in our DFT code (174 atoms): 117 s on one H200.", "single points in HSE06, with the search for lower states, in our DFT code (174 atoms): 35 s on one H200."]}